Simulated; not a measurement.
{"formula": "Nb2CoSi2", "space_group": "C2/m", "property": "relaxed structure and formation energy", "method": {"name": "r²SCAN", "program": "dft", "known_error": "On magnetic metals in our tests, it missed measured formation enthalpies by 0.08 eV per atom and volumes by 2% on average. Its competing phases and elements may have used any of our builds. Put on one zero, their energies agreed within 0.13 meV per atom in nine of ten, but about one magnetic run in fifty ended in another state."}, "notes": ["A learned potential took the relaxation's first steps, and DFT finished it. No distortion of lower symmetry was looked for, except any that an order of spins or orbitals brings, so the crystal may be unstable against one.", "The hull is built from a list of measured and predicted phases of these elements, in the same method. Most of those were relaxed by a learned potential and then loosely by DFT, which in a few left the potential's cell as it was.", "In our tests the cohesive energies of 22 transition metals missed by 0.4 eV per atom on average, and a compound carries its elements' errors in proportion.", "The states at the Fermi level are averaged over about 0.1 eV.", "A label such as Nb1 counts that element's sites, in the structure's order.", "The formation energy is relative to bcc Nb, ferromagnetic fcc Co (lower in r²SCAN than its usual form) and diamond Si.", "r²SCAN puts the magnetic metals Cr, Fe and Co too low in energy beside many of their compounds, so one that has been made can seem unstable, most of all where that element is among its competing phases. In our tests, the formation energies of CoSb, Co₂P, Zr₂Co, HfCo₂, FeGe, FeSi and Cr₃Si lay about 0.1 to 0.2 eV per atom above measured ones, but those of Pt's alloys with Cr or Fe (CrPt₃, FePt, FePt₃ and Fe₃Pt) lay about as far below.", "r²SCAN can give a metal moments that are too large, or that the real one lacks, and can choose the wrong order."], "values": {"formation_energy_eV_per_atom": -0.667, "energy_above_hull_meV_per_atom": 19, "cohesive_energy_eV_per_atom": 6.05, "band_gap_eV": 0.0, "states_at_fermi_level_per_eV_per_atom": 0.3, "unenhanced_sommerfeld_coefficient_mJ_per_K2_per_mol_of_atoms": 0.72, "density_g_per_cm3": 7.06, "volume_Å3_per_atom": 14.15, "magnetic_order": "antiferromagnetic", "kind_of_order_is_decided_in_this_method": true, "net_moment_μB_per_formula_unit": 0.0, "dimensions_of_bonding": 3, "is_polar": false, "nearest_neighbours_Å": {"Co–Si": 2.2, "Nb–Si": 2.59}, "neighbours": {"Nb1": "6 Si (2 at 2.59, 2 at 2.67 and 2 at 2.73 Å), 4 Co (2 at 2.75, 1 at 2.84 and 1 at 2.91 Å) and 5 Nb at 3.13 to 3.42 Å [1 more Si at 3.22 Å]", "Nb2": "6 Si at 2.62 to 2.78 Å, 2 Co at 2.95 Å and 7 Nb at 3.16 to 3.42 Å", "Co": "4 Si (2 at 2.20, 1 at 2.24 and 1 at 2.29 Å), 6 Nb at 2.75 to 2.95 Å and 2 Co at 2.84 Å", "Si1": "3 Co (2 at 2.20 and 1 at 2.24 Å), 1 Si at 2.42 Å and 5 Nb (1 at 2.62, 2 at 2.67 and 2 at 2.73 Å)", "Si2": "1 Co at 2.29 Å, 1 Si at 2.36 Å and 7 Nb at 2.59 to 2.78 Å"}, "lowest_mixture_of_other_formulas": [{"formula": "Nb4Co4Si7", "space_group": "I4/mmm", "share_of_atoms": 0.4, "formation_energy_eV_per_atom": -0.639, "structure_is_from": "the Materials Project"}, {"formula": "Nb5Si3", "space_group": "I4/mcm", "share_of_atoms": 0.32, "formation_energy_eV_per_atom": -0.738, "structure_is_from": "the Materials Project"}, {"formula": "NbCoSi", "space_group": "Pnma", "share_of_atoms": 0.28, "formation_energy_eV_per_atom": -0.69, "structure_is_from": "the Materials Project"}], "energy_above_that_mixture_meV_per_atom": 18}, "structure": {"cell": {"a": 9.655, "b": 3.677, "c": 9.101, "beta": 118.85}, "sites": [["Nb", "4i", 0.0141, 0, 0.1786], ["Nb", "4i", 0.1913, 0, 0.6035], ["Co", "4i", 0.285, 0, 0.1324], ["Si", "4i", 0.357, 0, 0.932], ["Si", "4i", 0.4828, 0, 0.6197]], "relaxed_in": "r²SCAN", "before_relaxation": {"source": "a calculated one from the Open Quantum Materials Database", "space_group": "C2/m", "cell": {"a": 9.72, "b": 3.685, "c": 9.132, "beta": 118.9}, "sites": [["Nb", "4i", 0.0161, 0, 0.1805], ["Nb", "4i", 0.1907, 0, 0.6052], ["Co", "4i", 0.2845, 0, 0.1336], ["Si", "4i", 0.3583, 0, 0.9338], ["Si", "4i", 0.4802, 0, 0.6184]]}}, "notes_on_the_results": {"notes": ["The crystal lies 19 meV per atom above another structure of this formula, one built by analogy with a form of Nb₂CoB₂, in space group Immm. That structure has a formation energy of −0.686 eV per atom and 14.0 Å³ per atom, and is listed with 5 atoms in its primitive cell. On its own mesh of k-points, that structure's gap is zero in r²SCAN.", "The relaxed crystal is itself among the listed phases, one from OQMD."]}, "run_times": {"relaxation_and_ground_state": ["The learned potential PET-OMat, first guess at the structure, which DFT may not use (10 atoms): 7 s on 4 vCPUs (Intel Xeon).", "r²SCAN single point, 16 runs: from 9 s (10 atoms, 240 k-points, light settings) to 5.1 min (20 atoms, 120 k-points, spin-polarised, light settings) on 4 vCPUs, summing to 19 min.", "r²SCAN single point, 2 runs (10 atoms, 240 k-points, spin-polarised, light settings): 10 to 12 s each on 16 vCPUs (Intel Xeon).", "r²SCAN relaxation (10 atoms, 288 k-points, spin-polarised, 5 steps): 4 s on one H100 GPU.", "r²SCAN relaxation (20 atoms, 144 k-points, spin-polarised, 5 steps): 22 s on 16 vCPUs (AMD EPYC).", "r²SCAN single point, 2 runs (20 atoms, 120 k-points, spin-polarised, light settings): 2.4 to 3.3 min each on 4 vCPUs.", "r²SCAN single point with band energies (20 atoms, 320 k-points, bands at 232 k-points, spin-polarised): 5 s on one H100 GPU.", "Together these used 1.8 vCPU-hours and 9 s of an H100."]}}